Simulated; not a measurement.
{"material": "AlN, as a (0001) film at -1% biaxial strain", "wanted": "its permittivity, stiffness and piezoelectric constants", "series": ["AlN, in a cell of 48 formula units, as a film: the strain changes", "Wurtzites, in a cell of 48 formula units, as a film at -1% strain: the host changes"], "method": "Plane-wave PAW DFT in our DFT code, at 0 K, in a neutral periodic cell of 48 formula units, Al48N48, with a smooth cutoff centred at 570 eV (510 in HSE06). Structures were searched with the learned potential PET-MAD, and relaxed on the forces of r²SCAN+rVV10. The film is a bulk cell with no surfaces, whose plane is held at this strain from the same composition's stress-free wurtzite phase (positive is tensile). Its height is free. Values in r²SCAN, PBEsol and LDA are each relaxed again in that functional, on its own lattice. Gaps are between the last filled and the first empty level on four k-points that include Γ, after a search for lower electronic states, and HSE06's are on the r²SCAN+rVV10 structures. Optical permittivities and Born charges are by perturbation theory, on k-points that our DFT code refines. The ions' harmonic response, the stiffness and the Berry phases are by finite differences on the k-point (¼, ¼, ¼).", "definitions": "Permittivities are relative and at fixed strain, stiffnesses are at fixed field, and piezoelectric constants are the proper ones. All are those of one domain, with no part from moving walls, hopping defects or a change of phase. Axis 3 is c, from a cation to the anion that it bonds along c, and the tensors are averaged about it. d33f = e33/C33 and e31f = e31 − e33·C13/C33 are a clamped film's, kt² = e33²/(e33² + ε₀·ε33·C33), and the sound speed is the longitudinal one at open circuit. Stiffnesses are the slopes of the stress in the strained state, and C13 is that of σ3. The effective polar frequency is that at which one vibration with all the Born charges' strength would give the ions' part of the permittivity. The shifts are means along axis 3, for a field or a strain along it, and linearity is tested only there. Coordinations are Hoppe's effective ones.", "known_errors": ["Mean errors of r²SCAN+rVV10 against measurements at room temperature, with marks that were set beforehand: undoped wurtzites' stiffness, 5% on 15 values (mark 10%); undoped wurtzites' piezoelectric constants, 17% on 6 values (mark 20%); undoped wurtzites' static permittivity, 8% on 5 values (mark 15%); AlScN's stiffness, 5% on 14 values (mark 10%) and 8% on 6 changes with doping (mark 50%); AlScN's piezoelectric constants e, 10% on 11 values (mark 20%) and 22% on 2 changes with doping (mark 50%); AlScN's piezoelectric constants d, 13% on 7 values (mark 30%); d33 in wurtzite alloys other than AlScN, 57% on 4 values (mark 30%), which misses; their gain in d33, 37% on 6 changes with doping (mark 50%); AlN alloys' coupling, 36% on 7 values (mark 30%) and 65% on 2 changes with doping (mark 50%), which misses; AlN alloys' sound speed, 6% on 5 values (mark 7%) and 20% on 3 changes with doping (mark 50%); AlN alloys' static permittivity, 19% on 8 values (mark 20%); wurtzites' optical permittivity, 12% on 11 values (mark 10%) and 37% on 5 changes with doping (mark 50%), which misses.", "For AlN and its alloys alone, the sizes were off by these amounts: static permittivity −35 to +15% (9 values); constants e −13 to +24% (14 values); constants d −22 to +28% (9 values); coupling −4 to +94% (7 values); stiffness −16 to +14% (19 values); optical permittivity −6 to −3% (3 values).", "Most alloys' measured values are films' or resonators', and laboratories differ by up to about half, so that error may not all be the method's. Strained films, GaN's piezoelectric constants and hosts other than AlN, GaN and ZnO weren't checked against measurements.", "Against denser k-meshes, in three alloys, the semilocal permittivities, stiffnesses and e33 moved by 0.2% at most, and the shears' e by under 2%.", "In 8 polar cells VASP, along our DFT code's patterns of shifts, differed on average by 12.6% in the ions' part of ε33, 1.2% in e33 and 0.3% in C33.", "In 12 nitride alloys, the standard deviation between two or three quasi-random arrangements was 0 to 8% in e33, 1 to 12% in d33f and 0 to 5% in ε33."], "phases": {"wurtzite": {"static_permittivity_33": {"r²SCAN+rVV10": 8.97, "r²SCAN": 9.0, "PBEsol": 9.59, "LDA": 9.34}, "static_permittivity_11": {"r²SCAN+rVV10": 7.59, "r²SCAN": 7.61, "PBEsol": 8.09, "LDA": 7.9}, "optical_permittivity_33": {"r²SCAN+rVV10": 4.38, "r²SCAN": 4.36, "PBEsol": 4.76, "LDA": 4.66}, "optical_permittivity_11": {"r²SCAN+rVV10": 4.16, "r²SCAN": 4.15, "PBEsol": 4.51, "LDA": 4.42}, "e33_C_per_m2": {"r²SCAN+rVV10": 1.34, "r²SCAN": 1.29, "PBEsol": 1.4, "LDA": 1.46}, "e31_C_per_m2": {"r²SCAN+rVV10": -0.66, "r²SCAN": -0.64, "PBEsol": -0.69, "LDA": -0.72}, "e15_C_per_m2": {"r²SCAN+rVV10": -0.39, "r²SCAN": -0.37, "PBEsol": -0.41, "LDA": -0.43}, "d33f_pm_per_V": {"r²SCAN+rVV10": 3.23, "r²SCAN": 3.13, "PBEsol": 3.67, "LDA": 3.65}, "e31f_C_per_m2": {"r²SCAN+rVV10": -1.01, "r²SCAN": -0.97, "PBEsol": -1.09, "LDA": -1.14}, "thickness_coupling_kt2_percent": {"r²SCAN+rVV10": 5.2, "r²SCAN": 4.8, "PBEsol": 5.7, "LDA": 6.1}, "C33_GPa": {"r²SCAN+rVV10": 414, "r²SCAN": 413, "PBEsol": 383, "LDA": 401}, "C11_GPa": {"r²SCAN+rVV10": 428, "r²SCAN": 427, "PBEsol": 396, "LDA": 415}, "C12_GPa": {"r²SCAN+rVV10": 156, "r²SCAN": 153, "PBEsol": 151, "LDA": 159}, "C13_GPa": {"r²SCAN+rVV10": 109, "r²SCAN": 106, "PBEsol": 108, "LDA": 114}, "C44_GPa": {"r²SCAN+rVV10": 119, "r²SCAN": 119, "PBEsol": 107, "LDA": 111}, "sound_speed_along_c_km_per_s": {"r²SCAN+rVV10": 11.45, "r²SCAN": 11.44, "PBEsol": 11.09, "LDA": 11.24}, "gap_eV": {"r²SCAN+rVV10": 5.11, "r²SCAN": 5.12, "PBEsol": 4.32, "LDA": 4.63, "HSE06": 5.85}, "lattice_constants_A": {"r²SCAN+rVV10": [3.073, 4.999], "r²SCAN": [3.076, 5.006], "PBEsol": [3.082, 5.012], "LDA": [3.057, 4.973]}, "what_explains_them_in_r²SCAN+rVV10": {"c_over_a": 1.627, "mean_u": 0.379, "least_and_most_buckling_of_a_column_A": [0.61, 0.61], "volume_per_cation_site_A3": 20.44, "density_g_per_cm3": 3.33, "by_element": {"Al": {"coordination": 4.0, "bond_A": 1.879, "bader_charge_e": 2.5, "born_charge_11_33_e": [2.53, 2.67], "shift_against_N_pm_per_MV_per_cm": 0.19, "shift_against_N_pm_per_percent_of_strain": 0.87}, "N": {"coordination": 4.0, "bond_A": 1.879, "bader_charge_e": -2.5, "born_charge_11_33_e": [-2.53, -2.67]}}, "mean_stress_in_the_plane_GPa": -5.1, "effective_polar_frequency_11_33_per_cm": [697, 637], "ions'_part_of_the_permittivity_33": {"linear": 4.59, "between fields of ±1 MV/cm": 4.59}, "with_the_ions_clamped": {"e33_C_per_m2": -0.48, "C33_GPa": 495}, "ions'_part_of_e33_C_per_m2": {"linear": 1.82, "between strains of ±0.5%": 1.82}}}}, "changes": {"from": "AlN, as a (0001) film at 0% biaxial strain", "the wurtzite phase's static permittivity along c": {"r²SCAN+rVV10": -0.18, "r²SCAN": -0.17, "PBEsol": -0.21, "LDA": -0.19, "methods_agree_on_the_sign": "yes"}, "the wurtzite phase's e33, in C/m²": {"r²SCAN+rVV10": -0.17, "r²SCAN": -0.18, "PBEsol": -0.19, "LDA": -0.19, "methods_agree_on_the_sign": "yes"}, "the wurtzite phase's d33 with its plane clamped, in pm/V": {"r²SCAN+rVV10": -0.7, "r²SCAN": -0.69, "PBEsol": -0.81, "LDA": -0.79, "methods_agree_on_the_sign": "yes"}, "the wurtzite phase's thickness coupling kt², in %": {"r²SCAN+rVV10": -1.6, "r²SCAN": -1.7, "PBEsol": -1.9, "LDA": -1.9, "methods_agree_on_the_sign": "yes"}, "the wurtzite phase's C33, in GPa": {"r²SCAN+rVV10": 30, "r²SCAN": 29, "PBEsol": 29, "LDA": 30, "methods_agree_on_the_sign": "yes"}}, "r²SCAN+rVV10_structure_of_the_wurtzite_phase": {"cell_A": [[9.218, 0.0, 0.0], [0.0, 10.644, 0.0], [0.0, 0.0, 9.999]], "fractional_positions": {"Al": "0.0000 0.0000 0.0000; 0.1667 0.2500 0.0000; 0.0000 0.1667 0.2500; 0.1667 0.4167 0.2500; 0.0000 0.0000 0.5000; 0.1667 0.2500 0.5000; 0.0000 0.1667 0.7500; 0.1667 0.4167 0.7500; 0.0000 0.5000 0.0000; 0.1667 0.7500 0.0000; 0.0000 0.6667 0.2500; 0.1667 0.9167 0.2500; 0.0000 0.5000 0.5000; 0.1667 0.7500 0.5000; 0.0000 0.6667 0.7500; 0.1667 0.9167 0.7500; 0.3333 0.0000 0.0000; 0.5000 0.2500 0.0000; 0.3333 0.1667 0.2500; 0.5000 0.4167 0.2500; 0.3333 0.0000 0.5000; 0.5000 0.2500 0.5000; 0.3333 0.1667 0.7500; 0.5000 0.4167 0.7500; 0.3333 0.5000 0.0000; 0.5000 0.7500 0.0000; 0.3333 0.6667 0.2500; 0.5000 0.9167 0.2500; 0.3333 0.5000 0.5000; 0.5000 0.7500 0.5000; 0.3333 0.6667 0.7500; 0.5000 0.9167 0.7500; 0.6667 0.0000 0.0000; 0.8333 0.2500 0.0000; 0.6667 0.1667 0.2500; 0.8333 0.4167 0.2500; 0.6667 0.0000 0.5000; 0.8333 0.2500 0.5000; 0.6667 0.1667 0.7500; 0.8333 0.4167 0.7500; 0.6667 0.5000 0.0000; 0.8333 0.7500 0.0000; 0.6667 0.6667 0.2500; 0.8333 0.9167 0.2500; 0.6667 0.5000 0.5000; 0.8333 0.7500 0.5000; 0.6667 0.6667 0.7500; 0.8333 0.9167 0.7500", "N": "0.0000 0.0000 0.1895; 0.1667 0.2500 0.1895; 0.0000 0.1667 0.4395; 0.1667 0.4167 0.4395; 0.0000 0.0000 0.6895; 0.1667 0.2500 0.6895; 0.0000 0.1667 0.9395; 0.1667 0.4167 0.9395; 0.0000 0.5000 0.1895; 0.1667 0.7500 0.1895; 0.0000 0.6667 0.4395; 0.1667 0.9167 0.4395; 0.0000 0.5000 0.6895; 0.1667 0.7500 0.6895; 0.0000 0.6667 0.9395; 0.1667 0.9167 0.9395; 0.3333 0.0000 0.1895; 0.5000 0.2500 0.1895; 0.3333 0.1667 0.4395; 0.5000 0.4167 0.4395; 0.3333 0.0000 0.6895; 0.5000 0.2500 0.6895; 0.3333 0.1667 0.9395; 0.5000 0.4167 0.9395; 0.3333 0.5000 0.1895; 0.5000 0.7500 0.1895; 0.3333 0.6667 0.4395; 0.5000 0.9167 0.4395; 0.3333 0.5000 0.6895; 0.5000 0.7500 0.6895; 0.3333 0.6667 0.9395; 0.5000 0.9167 0.9395; 0.6667 0.0000 0.1895; 0.8333 0.2500 0.1895; 0.6667 0.1667 0.4395; 0.8333 0.4167 0.4395; 0.6667 0.0000 0.6895; 0.8333 0.2500 0.6895; 0.6667 0.1667 0.9395; 0.8333 0.4167 0.9395; 0.6667 0.5000 0.1895; 0.8333 0.7500 0.1895; 0.6667 0.6667 0.4395; 0.8333 0.9167 0.4395; 0.6667 0.5000 0.6895; 0.8333 0.7500 0.6895; 0.6667 0.6667 0.9395; 0.8333 0.9167 0.9395"}}, "run_times": ["one phase's search with PET-MAD, and its r²SCAN+rVV10 relaxations in our DFT code (96 atoms): 56 s on 4 vCPUs (AMD EPYC).", "one phase's r²SCAN+rVV10 relaxations in our DFT code as a clamped film, with starts and steps from PET-MAD (96 atoms): 57 s on 4 vCPUs (AMD EPYC).", "r²SCAN+rVV10 relaxations and responses to fields and strains, for 1 phase, in our DFT code (96 atoms): 690 s on 8 vCPUs (AMD EPYC).", "the phases relaxed again in r²SCAN, in our DFT code, with steps from PET-MAD (96 atoms): 60 s on 4 vCPUs (AMD EPYC).", "r²SCAN relaxations and responses to fields and strains, for 1 phase, in our DFT code (96 atoms): 485 s on 8 vCPUs (AMD EPYC).", "the phases relaxed again in PBEsol, in our DFT code, with steps from PET-MAD (96 atoms): 45 s on 4 vCPUs (AMD EPYC).", "PBEsol relaxations and responses to fields and strains, for 1 phase, in our DFT code (96 atoms): 372 s on 8 vCPUs (AMD EPYC).", "the phases relaxed again in LDA, in our DFT code, with steps from PET-MAD (96 atoms): 35 s on 4 vCPUs (AMD EPYC).", "LDA relaxations and responses to fields and strains, for 1 phase, in our DFT code (96 atoms): 292 s on 8 vCPUs (AMD EPYC).", "HSE06 single points in our DFT code, with a search for lower electronic states (96 atoms): 12 s on one H200."]}